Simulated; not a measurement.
{"formula": "Co5NiPt2", "space_group": "Pbam", "property": "electric field gradients and quadrupole couplings", "method": {"name": "r²SCAN", "program": "our DFT code", "known_error": "These runs use our DFT code's usual PAW data, as the ground state did."}, "notes": ["The gradients are for atoms at rest. Vzz is the tensor's principal value of largest size. A coupling is the size of eQVzz/h, for the isotope's tabulated quadrupole moment Q (Stone, IAEA, INDC(NDS)-0833, 2021). A site's number counts its element's sites in the structure's order.", "Spin–orbit coupling is left out, which can move the gradients at and beside Pt. In our tests it moved some heavy elements' by next to nothing, and Bi's in Bi₂Se₃ by over half.", "We haven't compared a gradient at Pt with measurement, so the known error doesn't cover it.", "The gradients are those of the magnetic state, whose order, uneven filling of the orbitals or slight distortion can give a site a gradient or an asymmetry that the structure's symmetry forbids. Where it makes a site's atoms differ, the largest is given. An NQR line leaves out the hyperfine field of that order, which would split it.", "The remaining notes are on the crystal's structure and ground state.", "r²SCAN puts the magnetic metals Cr, Fe and Co too low in energy beside many of their compounds, so one that has been made can seem unstable, most of all where that element is among its competing phases.", "r²SCAN can give a metal moments that are too large, or that the real one lacks, and can choose the wrong order."], "caution": "Some of these results are doubtful; see the notes after them.", "structure": {"cell": {"a": 5.169, "b": 10.349, "c": 3.615}, "sites": [["Co", "2a", 0, 0, 0], ["Co", "4g", 0.0032, 0.247, 0], ["Co", "4h", 0.2437, 0.8736, 0.5], ["Ni", "2c", 0, 0.5, 0], ["Pt", "4h", 0.2423, 0.6231, 0.5]], "relaxed_in": "r²SCAN", "starting_structure": "a calculated one from the Alexandria database"}, "values": {"sites": {"Co1": {"Vzz_1e21_V_per_m2": 3.66, "asymmetry": 0.17, "isotope": "59Co", "quadrupole_coupling_size_MHz": 37.2, "highest_NQR_line_MHz": 7.95}, "Co2": {"Vzz_1e21_V_per_m2": 4.58, "asymmetry": 0.11, "isotope": "59Co", "quadrupole_coupling_size_MHz": 46.5, "highest_NQR_line_MHz": 9.95}, "Co3": {"Vzz_1e21_V_per_m2": 4.32, "asymmetry": 0.05, "isotope": "59Co", "quadrupole_coupling_size_MHz": 43.9, "highest_NQR_line_MHz": 9.4}, "Ni": {"Vzz_1e21_V_per_m2": 2.59, "asymmetry": 0.25, "isotope": "61Ni", "quadrupole_coupling_size_MHz": 10.1, "highest_NQR_line_MHz": 5.13}, "Pt": {"Vzz_1e21_V_per_m2": 0.92, "asymmetry": 0.8, "Vzz_axis": "along c"}}}, "ground_state": {"method": "r²SCAN", "program": "our DFT code", "energy_above_hull_meV_per_atom": 36, "magnetic_order": "ferromagnetic"}, "notes_on_the_results": {"notes": ["At Pt, a coarser mesh of k-points changes the gradient by 18%.", "By Löwdin's projections in our DFT code, Pt's d orbitals hold 9.08 electrons, and dxy + dx²−y² − (dxz + dyz)/2 − dz² is 0.00, with z along the axis of Vzz. These counts move charge from anions to cations, so they compare only between sites with like neighbours, and to about 0.03 electron. A positive imbalance makes Vzz more positive, but uneven p orbitals, which aren't counted, often outweigh it.", "The gradient at Pt is what is left of large parts that cancel.", "The gradient at Ni is less sure than the known error says. In our repeats of gradients over 0.3 × 10²¹ V/m² that passed our other checks, our DFT code's and VASP's sizes differed by over a quarter at 17 of 48 sites of Ni, against 4% of the sites of most other elements.", "At Co1, Co2, Co3 and Ni, a coarser mesh of k-points may change the gradient by up to a quarter, or by 0.04 × 10²¹ V/m² where it is small.", "Where the asymmetry is near 1, Vzz's sign and axis say little."]}, "run_times": {"this_property": ["Our DFT code, r²SCAN single point with electric field gradients (16 atoms, 936 k-points, spin-polarised): 4.7 min on 16 vCPUs (Intel Xeon).", "Our DFT code, r²SCAN single point with electric field gradients on a coarser k-mesh as a check (16 atoms, 448 k-points, spin-polarised): 1.8 min on 16 vCPUs (Intel Xeon).", "Our DFT code, r²SCAN single point (16 atoms, 448 k-points, spin-polarised): 2.6 min on 16 vCPUs (Intel Xeon).", "Together these used 2.4 vCPU-hours."]}}